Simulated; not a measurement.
{"material": "amorphous Sc₀.₆Al₀.₄O₁.₅ on Si", "family": "amorphous insulators on silicon, germanium and other cubic channels", "design": {"channel": "Si", "host": "Sc", "guest": "Al", "share": 0.4, "nitrogen": 0}, "what": "one periodic stack of amorphous Sc₀.₆Al₀.₄O₁.₅ and Si(001), with two interfaces", "formula": "Al20Sc30O91Si88", "method": "A stack is periodic, with two abrupt interfaces on Si(001), and has no native oxide, interlayer, hydrogen or fixed charge. The insulator has just enough extra anions to take the electrons of the faces' cut bonds. The insulator was melted and quenched between the faces by the learned potential PET-MAD, with every mass set to 25 u, under restraints that keep the channel whole, its back bonds free of anions, the anions apart and the film unpolarised. Then r²SCAN relaxed it for up to about eight steps at one k-point, with the channel's inner planes held, and lined up the two sides by the potentials at their atoms. The insulator's edges are medians over 6 cells of the glass alone, which PET-MAD quenched and r²SCAN relaxed. They are from PBE0 with 1/ε∞ of exact exchange, in one snapshot of PET-MAD's zero-point and 300 K vibrations. The channel's edges are HSE06's at r²SCAN's lattice, with the valence edge raised as spin–orbit coupling raises r²SCAN's. The code is our DFT code, but for the channel's lattice and spin–orbit shift and the glass's ε∞, which are VASP's.", "check_against_measurements": {"summary": "This method failed its check, against internal photoemission from one group on 12 channels and photoemission from seven groups on silicon. Between channels, a change in the insulator's conduction edge over the channel's valence edge was 0.68 eV off (root mean square), where 0.5 was allowed and predicting no change gives 0.70. A change of insulator was 0.69 eV off for electrons, against 0.64, and 0.87 for holes, against 0.92. Without silica, both were about twice as far off as predicting no change. Against internal photoemission, the conduction edges of insulators other than silica lay 0.5 eV too low on silicon, on average, and 0.5 eV too high on germanium. Barriers for holes were 0.7 eV too high on average, and Al₂O₃'s and HfO₂'s on silicon 0.9 to 2.3 eV too high. Nine of the alloy channels weren't compared, SiGe among them. The channel's gap, which the barrier for electrons subtracts, is unchecked, as are the density, the permittivity and the bonds.", "properties": {}}, "caveats": ["The potential feels no long-range field, and it sets where the ions near the interface end up, and so the interface's dipole. Melting eight pairs again in r²SCAN moved their mean barriers by up to 0.7 eV, and the standard errors leave that out.", "A stack has a gap if r²SCAN gives it over 0.3 eV at its one k-point. The others are averaged in, and the mean is unsound if they are the majority.", "By our own rule, a cell is partly crystallised if its cations' strongest Bragg peak is over half a perfect crystal's. Glassy ones have 0.15 to 0.4 of it, and some lie between.", "The hybrid's gaps of these glasses can miss those of real films by about 2 eV either way. Silica's is 9.9 eV against a measured 8.9 (Afanas'ev and Stesmans, 2000)."], "against_photoemission": "This very pair wasn't compared. In the check's Sc₂O₃ on Si, the insulator's conduction edge over the channel's valence edge is 0.33 eV below one group's measured value, and the barrier for holes is 0.51 eV above what follows from that group's gap of the insulator. This design may miss by another amount.", "this_stack": {"electron_barrier_ev": 2.392, "hole_barrier_ev": 2.942, "r2scan_gap_at_one_k_point_ev": 0.365}, "mean_of_all_stacks": {"electron_barrier_ev": 1.591, "hole_barrier_ev": 3.744, "percent_with_a_gap": 100.0}, "partly_crystallised": false, "strongest_bragg_peak_of_the_cations": 0.307, "mean_atom_of_the_channel_faces": {"bonds_to_insulator_anions": 1.875, "bonds_to_insulator_cations": 0.0, "bonds_along_the_face": 0.125, "share_with_under_four_bonds": 0.0}, "largest_force_left_ev_angstrom": 0.163, "quench_ps": 13.8, "structure_from_learned_potential": {"lattice_angstrom": [[10.88, 0.0, 0.0], [0.0, 10.88, 0.0], [0.0, 0.0, 31.623]], "sites_fractional": [["Si", 0.0012, 0.0297, 0.4273], ["Si", 0.2255, 0.2216, 0.4346], ["Si", 0.042, 0.5456, 0.4244], ["Si", 0.2002, 0.7112, 0.426], ["Si", 0.5463, 0.0097, 0.4425], ["Si", 0.7411, 0.2346, 0.4279], ["Si", 0.5209, 0.5277, 0.4341], ["Si", 0.7441, 0.7236, 0.4299], ["Si", 0.1319, 0.3744, 0.3891], ["Si", 0.3821, 0.1147, 0.3955], ["Si", 0.1137, 0.8755, 0.3874], ["Si", 0.3723, 0.6267, 0.3893], ["Si", 0.6204, 0.3777, 0.3897], ["Si", 0.8741, 0.1338, 0.3803], ["Si", 0.6318, 0.8727, 0.3901], ["Si", 0.8794, 0.6229, 0.3832], ["Si", 0.0057, 0.2585, 0.3427], ["Si", 0.2529, 0.9989, 0.3473], ["Si", 0.9981, 0.753, 0.342], ["Si", 0.2541, 0.4989, 0.3447], ["Si", 0.4961, 0.2466, 0.3475], ["Si", 0.7488, 0.9974, 0.3436], ["Si", 0.4997, 0.7531, 0.3461], ["Si", 0.7479, 0.4956, 0.3442], ["Si", 0.125, 0.125, 0.301], ["Si", 0.375, 0.375, 0.301], ["Si", 0.125, 0.625, 0.301], ["Si", 0.375, 0.875, 0.301], ["Si", 0.625, 0.125, 0.301], ["Si", 0.875, 0.375, 0.301], ["Si", 0.625, 0.625, 0.301], ["Si", 0.875, 0.875, 0.301], ["Si", 0.0, 0.0, 0.258], ["Si", 0.25, 0.25, 0.258], ["Si", 0.0, 0.5, 0.258], ["Si", 0.25, 0.75, 0.258], ["Si", 0.5, 0.0, 0.258], ["Si", 0.75, 0.25, 0.258], ["Si", 0.5, 0.5, 0.258], ["Si", 0.75, 0.75, 0.258], ["Si", 0.125, 0.375, 0.215], ["Si", 0.375, 0.125, 0.215], ["Si", 0.125, 0.875, 0.215], ["Si", 0.375, 0.625, 0.215], ["Si", 0.625, 0.375, 0.215], ["Si", 0.875, 0.125, 0.215], ["Si", 0.625, 0.875, 0.215], ["Si", 0.875, 0.625, 0.215], ["Si", 0.0, 0.25, 0.172], ["Si", 0.25, 0.0, 0.172], ["Si", 0.0, 0.75, 0.172], ["Si", 0.25, 0.5, 0.172], ["Si", 0.5, 0.25, 0.172], ["Si", 0.75, 0.0, 0.172], ["Si", 0.5, 0.75, 0.172], ["Si", 0.75, 0.5, 0.172], ["Si", 0.125, 0.125, 0.129], ["Si", 0.375, 0.375, 0.129], ["Si", 0.125, 0.625, 0.129], ["Si", 0.375, 0.875, 0.129], ["Si", 0.625, 0.125, 0.129], ["Si", 0.875, 0.375, 0.129], ["Si", 0.625, 0.625, 0.129], ["Si", 0.875, 0.875, 0.129], ["Si", 0.9999, 0.9995, 0.0848], ["Si", 0.2546, 0.2457, 0.0852], ["Si", 0.0018, 0.4968, 0.0843], ["Si", 0.2498, 0.7506, 0.0842], ["Si", 0.5043, 0.9965, 0.0837], ["Si", 0.7557, 0.2444, 0.0843], ["Si", 0.4978, 0.5023, 0.0868], ["Si", 0.7531, 0.7481, 0.0863], ["Si", 0.1291, 0.3692, 0.0416], ["Si", 0.3808, 0.1212, 0.0398], ["Si", 0.1207, 0.8722, 0.0408], ["Si", 0.3796, 0.6294, 0.0412], ["Si", 0.6217, 0.3709, 0.0463], ["Si", 0.8813, 0.1209, 0.0375], ["Si", 0.6355, 0.8714, 0.0409], ["Si", 0.8776, 0.6263, 0.042], ["Si", 0.0388, 0.219, 0.9957], ["Si", 0.238, 0.0076, 0.9992], ["Si", 0.9785, 0.7657, 0.9952], ["Si", 0.2731, 0.4808, 0.0017], ["Si", 0.4852, 0.274, 0.9981], ["Si", 0.773, 0.976, 0.994], ["Si", 0.5351, 0.7243, 0.9979], ["Si", 0.7298, 0.5111, 0.0055], ["O", 0.6236, 0.0632, 0.7535], ["Al", 0.3772, 0.1188, 0.5935], ["O", 0.7256, 0.2986, 0.8919], ["Sc", 0.1937, 0.7213, 0.6451], ["O", 0.2239, 0.3087, 0.6354], ["O", 0.6462, 0.1226, 0.4423], ["Al", 0.8691, 0.7763, 0.758], ["Sc", 0.7165, 0.9763, 0.7065], ["O", 0.9287, 0.5218, 0.6305], ["O", 0.3506, 0.0973, 0.8166], ["O", 0.9693, 0.2772, 0.8695], ["O", 0.0325, 0.792, 0.6492], ["O", 0.5949, 0.8314, 0.5812], ["O", 0.6316, 0.6275, 0.4388], ["O", 0.4631, 0.0189, 0.8952], ["O", 0.0318, 0.6965, 0.9545], ["Al", 0.4681, 0.4959, 0.535], ["O", 0.8722, 0.6498, 0.7985], ["Al", 0.2663, 0.0506, 0.6943], ["Sc", 0.0857, 0.4228, 0.6506], ["O", 0.6568, 0.1483, 0.5514], ["Al", 0.1023, 0.2278, 0.8993], ["Sc", 0.8127, 0.1118, 0.5085], ["O", 0.1385, 0.6192, 0.5424], ["Sc", 0.829, 0.6733, 0.8577], ["O", 0.2041, 0.5548, 0.6217], ["O", 0.1295, 0.0939, 0.8671], ["O", 0.7716, 0.4372, 0.963], ["O", 0.2341, 0.1548, 0.564], ["O", 0.9675, 0.152, 0.5383], ["O", 0.8573, 0.403, 0.5514], ["O", 0.4748, 0.6415, 0.8236], ["O", 0.899, 0.9271, 0.7236], ["O", 0.1422, 0.1147, 0.9809], ["O", 0.4693, 0.6972, 0.7221], ["Al", 0.438, 0.8252, 0.689], ["O", 0.7591, 0.4095, 0.7048], ["Al", 0.1535, 0.766, 0.5222], ["Sc", 0.4054, 0.8192, 0.5775], ["Sc", 0.6174, 0.1251, 0.9092], ["O", 0.5124, 0.7828, 0.9509], ["Sc", 0.3005, 0.6981, 0.8352], ["O", 0.4526, 0.0023, 0.5678], ["Al", 0.9654, 0.2924, 0.5648], ["O", 0.2321, 0.8647, 0.5567], ["Sc", 0.0287, 0.4172, 0.828], ["O", 0.5814, 0.8811, 0.6731], ["O", 0.1146, 0.0876, 0.7738], ["Sc", 0.5745, 0.7127, 0.7767], ["Al", 0.2858, 0.4779, 0.9079], ["O", 0.5442, 0.2584, 0.9506], ["O", 0.3656, 0.7914, 0.6401], ["O", 0.5403, 0.9625, 0.4901], ["O", 0.7167, 0.8332, 0.76], ["O", 0.4947, 0.9104, 0.8036], ["Sc", 0.8887, 0.6816, 0.6563], ["O", 0.8878, 0.032, 0.8079], ["O", 0.0214, 0.8354, 0.7811], ["Al", 0.3889, 0.9544, 0.8454], ["Al", 0.611, 0.2776, 0.5837], ["O", 0.8098, 0.7615, 0.4722], ["Al", 0.0633, 0.6492, 0.9033], ["O", 0.6971, 0.5658, 0.8886], ["O", 0.472, 0.2402, 0.611], ["O", 0.8588, 0.3568, 0.8022], ["Al", 0.1971, 0.1486, 0.8178], ["O", 0.681, 0.0947, 0.8507], ["O", 0.2149, 0.3383, 0.8959], ["Sc", 0.8378, 0.2808, 0.6656], ["Sc", 0.8235, 0.2063, 0.836], ["O", 0.0387, 0.481, 0.7675], ["Sc", 0.0629, 0.9157, 0.8423], ["Al", 0.256, 0.5439, 0.5697], ["Sc", 0.8405, 0.4887, 0.7555], ["O", 0.308, 0.0737, 0.6412], ["O", 0.1599, 0.3032, 0.8073], ["O", 0.25, 0.6161, 0.7821], ["Al", 0.6053, 0.9822, 0.5456], ["O", 0.2605, 0.2685, 0.4808], ["O", 0.8026, 0.8533, 0.647], ["Sc", 0.6088, 0.4293, 0.9196], ["O", 0.9979, 0.3272, 0.6992], ["Al", 0.4159, 0.8921, 0.927], ["Sc", 0.1327, 0.1518, 0.6278], ["Sc", 0.124, 0.3113, 0.7424], ["Sc", 0.8788, 0.3833, 0.9151], ["Sc", 0.6809, 0.9549, 0.8105], ["O", 0.6231, 0.6042, 0.9853], ["O", 0.8118, 0.2653, 0.4703], ["O", 0.7641, 0.9396, 0.5341], ["O", 0.0093, 0.8414, 0.525], ["Sc", 0.9737, 0.5345, 0.5311], ["O", 0.7186, 0.3367, 0.6208], ["O", 0.2252, 0.5278, 0.9566], ["O", 0.396, 0.6314, 0.5583], ["O", 0.9907, 0.5251, 0.471], ["O", 0.2257, 0.7581, 0.4735], ["O", 0.9159, 0.0075, 0.4671], ["Sc", 0.7567, 0.5048, 0.5904], ["O", 0.841, 0.6584, 0.5534], ["O", 0.8113, 0.1008, 0.6734], ["Al", 0.6586, 0.8008, 0.6306], ["O", 0.3564, 0.9362, 0.7185], ["O", 0.1977, 0.6666, 0.7042], ["Sc", 0.0898, 0.6564, 0.7553], ["O", 0.1068, 0.0585, 0.6856], ["O", 0.3779, 0.3766, 0.9901], ["O", 0.12, 0.1154, 0.4407], ["O", 0.0949, 0.3762, 0.5476], ["O", 0.333, 0.4112, 0.5497], ["O", 0.4477, 0.508, 0.9034], ["O", 0.0054, 0.2657, 0.9471], ["O", 0.3379, 0.1778, 0.7205], ["O", 0.2027, 0.5988, 0.8783], ["Sc", 0.626, 0.5283, 0.6941], ["O", 0.8754, 0.8699, 0.9807], ["Sc", 0.4435, 0.0566, 0.7614], ["Al", 0.9878, 0.996, 0.7634], ["O", 0.6849, 0.7876, 0.8474], ["O", 0.0342, 0.0117, 0.6041], ["Sc", 0.3706, 0.3046, 0.6707], ["O", 0.2983, 0.9351, 0.96], ["O", 0.6681, 0.5741, 0.7538], ["O", 0.9134, 0.6615, 0.7199], ["O", 0.5942, 0.4324, 0.5607], ["O", 0.2363, 0.8778, 0.8331], ["O", 0.9612, 0.5287, 0.8841], ["Sc", 0.0862, 0.0033, 0.5473], ["Al", 0.8474, 0.8021, 0.5241], ["O", 0.4754, 0.4912, 0.4802], ["O", 0.985, 0.2717, 0.6197], ["O", 0.6886, 0.6379, 0.6422], ["Al", 0.2292, 0.2963, 0.5337], ["O", 0.7097, 0.034, 0.9525], ["O", 0.9947, 0.7723, 0.873], ["Sc", 0.3339, 0.5587, 0.7261], ["Sc", 0.9529, 0.9611, 0.6582], ["Sc", 0.5493, 0.679, 0.8792], ["O", 0.4631, 0.4521, 0.6912], ["O", 0.4005, 0.8046, 0.8801], ["O", 0.2324, 0.4125, 0.7083]]}, "structure_after_r2scan": {"lattice_angstrom": [[10.88, 0.0, 0.0], [0.0, 10.88, 0.0], [0.0, 0.0, 31.623]], "sites_fractional": [["Si", 0.9953, 0.0316, 0.4285], ["Si", 0.2192, 0.2244, 0.435], ["Si", 0.04, 0.55, 0.4253], ["Si", 0.1933, 0.718, 0.4303], ["Si", 0.5389, 0.0152, 0.4449], ["Si", 0.7383, 0.2361, 0.4299], ["Si", 0.5183, 0.5307, 0.4351], ["Si", 0.7431, 0.7248, 0.4317], ["Si", 0.1285, 0.3787, 0.3888], ["Si", 0.3788, 0.1174, 0.3957], ["Si", 0.1115, 0.8782, 0.3883], ["Si", 0.3673, 0.6327, 0.3916], ["Si", 0.6183, 0.3789, 0.3907], ["Si", 0.8697, 0.1365, 0.3809], ["Si", 0.6284, 0.8762, 0.3918], ["Si", 0.8775, 0.6254, 0.3833], ["Si", 0.0048, 0.2577, 0.3436], ["Si", 0.2516, 0.999, 0.348], ["Si", 0.9984, 0.7538, 0.3425], ["Si", 0.2548, 0.5011, 0.3454], ["Si", 0.4963, 0.247, 0.3479], ["Si", 0.7476, 0.9974, 0.3445], ["Si", 0.4989, 0.7534, 0.3476], ["Si", 0.7471, 0.4957, 0.3452], ["Si", 0.125, 0.125, 0.301], ["Si", 0.375, 0.375, 0.301], ["Si", 0.125, 0.625, 0.301], ["Si", 0.375, 0.875, 0.301], ["Si", 0.625, 0.125, 0.301], ["Si", 0.875, 0.375, 0.301], ["Si", 0.625, 0.625, 0.301], ["Si", 0.875, 0.875, 0.301], ["Si", 0.0, 0.0, 0.258], ["Si", 0.25, 0.25, 0.258], ["Si", 0.0, 0.5, 0.258], ["Si", 0.25, 0.75, 0.258], ["Si", 0.5, 0.0, 0.258], ["Si", 0.75, 0.25, 0.258], ["Si", 0.5, 0.5, 0.258], ["Si", 0.75, 0.75, 0.258], ["Si", 0.125, 0.375, 0.215], ["Si", 0.375, 0.125, 0.215], ["Si", 0.125, 0.875, 0.215], ["Si", 0.375, 0.625, 0.215], ["Si", 0.625, 0.375, 0.215], ["Si", 0.875, 0.125, 0.215], ["Si", 0.625, 0.875, 0.215], ["Si", 0.875, 0.625, 0.215], ["Si", 0.0, 0.25, 0.172], ["Si", 0.25, 0.0, 0.172], ["Si", 0.0, 0.75, 0.172], ["Si", 0.25, 0.5, 0.172], ["Si", 0.5, 0.25, 0.172], ["Si", 0.75, 0.0, 0.172], ["Si", 0.5, 0.75, 0.172], ["Si", 0.75, 0.5, 0.172], ["Si", 0.125, 0.125, 0.129], ["Si", 0.375, 0.375, 0.129], ["Si", 0.125, 0.625, 0.129], ["Si", 0.375, 0.875, 0.129], ["Si", 0.625, 0.125, 0.129], ["Si", 0.875, 0.375, 0.129], ["Si", 0.625, 0.625, 0.129], ["Si", 0.875, 0.875, 0.129], ["Si", 0.9998, 0.9989, 0.085], ["Si", 0.2539, 0.2466, 0.0855], ["Si", 0.0014, 0.4973, 0.0847], ["Si", 0.2493, 0.7509, 0.0847], ["Si", 0.5042, 0.9962, 0.0844], ["Si", 0.7557, 0.2442, 0.085], ["Si", 0.4976, 0.5023, 0.0871], ["Si", 0.754, 0.7475, 0.0865], ["Si", 0.1274, 0.3702, 0.0419], ["Si", 0.3804, 0.1215, 0.0409], ["Si", 0.1198, 0.8707, 0.0409], ["Si", 0.3773, 0.6286, 0.0416], ["Si", 0.6221, 0.3703, 0.0473], ["Si", 0.8796, 0.1212, 0.0382], ["Si", 0.6344, 0.8708, 0.0417], ["Si", 0.8789, 0.6261, 0.0417], ["Si", 0.0367, 0.2196, 0.997], ["Si", 0.2365, 0.0088, 0.0009], ["Si", 0.9782, 0.7659, 0.9947], ["Si", 0.2717, 0.4802, 0.0021], ["Si", 0.4838, 0.2748, 0.0001], ["Si", 0.7726, 0.975, 0.9957], ["Si", 0.5343, 0.7219, 0.9997], ["Si", 0.7299, 0.51, 0.0067], ["O", 0.6173, 0.0731, 0.7566], ["Al", 0.3495, 0.1214, 0.5984], ["O", 0.7174, 0.3022, 0.8936], ["Sc", 0.1852, 0.7405, 0.6411], ["O", 0.2038, 0.3164, 0.6318], ["O", 0.6442, 0.1234, 0.445], ["Al", 0.8595, 0.7766, 0.7588], ["Sc", 0.7059, 0.9816, 0.7114], ["O", 0.9127, 0.5208, 0.6332], ["O", 0.3496, 0.1035, 0.8226], ["O", 0.9635, 0.2737, 0.8699], ["O", 0.0181, 0.788, 0.6504], ["O", 0.5832, 0.8358, 0.5836], ["O", 0.631, 0.6284, 0.4405], ["O", 0.4637, 0.0185, 0.8983], ["O", 0.0294, 0.7002, 0.9528], ["Al", 0.4556, 0.4966, 0.5357], ["O", 0.8368, 0.6547, 0.7993], ["Al", 0.2475, 0.0578, 0.7025], ["Sc", 0.0791, 0.4393, 0.6494], ["O", 0.6431, 0.1527, 0.5581], ["Al", 0.0962, 0.2294, 0.901], ["Sc", 0.8016, 0.107, 0.5087], ["O", 0.1218, 0.6183, 0.5418], ["Sc", 0.823, 0.6772, 0.8603], ["O", 0.1939, 0.5681, 0.621], ["O", 0.1273, 0.0942, 0.871], ["O", 0.7714, 0.4378, 0.9638], ["O", 0.2232, 0.1532, 0.5624], ["O", 0.9515, 0.1438, 0.5421], ["O", 0.8416, 0.4023, 0.5538], ["O", 0.4777, 0.6457, 0.824], ["O", 0.8834, 0.9166, 0.7235], ["O", 0.1409, 0.1161, 0.9827], ["O", 0.4541, 0.7176, 0.7266], ["Al", 0.4309, 0.8401, 0.6916], ["O", 0.7735, 0.3942, 0.7095], ["Al", 0.1353, 0.771, 0.5271], ["Sc", 0.3976, 0.821, 0.5797], ["Sc", 0.6176, 0.1272, 0.9114], ["O", 0.5112, 0.7798, 0.9526], ["Sc", 0.3017, 0.6974, 0.8338], ["O", 0.4349, 0.0063, 0.5739], ["Al", 0.9517, 0.2902, 0.5641], ["O", 0.2124, 0.8511, 0.5683], ["Sc", 0.023, 0.4148, 0.8289], ["O", 0.5778, 0.8857, 0.6757], ["O", 0.1196, 0.0478, 0.787], ["Sc", 0.5767, 0.7031, 0.7746], ["Al", 0.2805, 0.4806, 0.9074], ["O", 0.543, 0.2585, 0.9527], ["O", 0.3619, 0.803, 0.6427], ["O", 0.5251, 0.9741, 0.4934], ["O", 0.7056, 0.8353, 0.7618], ["O", 0.4929, 0.9197, 0.8076], ["Sc", 0.8736, 0.6806, 0.6585], ["O", 0.8813, 0.0366, 0.8011], ["O", 0.016, 0.8255, 0.778], ["Al", 0.3863, 0.9555, 0.8497], ["Al", 0.5915, 0.2827, 0.5892], ["O", 0.81, 0.7607, 0.4742], ["Al", 0.0597, 0.654, 0.9009], ["O", 0.6934, 0.5684, 0.891], ["O", 0.4502, 0.2421, 0.6153], ["O", 0.8523, 0.3627, 0.8049], ["Al", 0.1942, 0.1475, 0.822], ["O", 0.687, 0.0938, 0.8534], ["O", 0.2041, 0.3442, 0.8934], ["Sc", 0.8305, 0.2784, 0.6658], ["Sc", 0.8255, 0.1995, 0.8331], ["O", 0.029, 0.4846, 0.7677], ["Sc", 0.0672, 0.921, 0.8379], ["Al", 0.2444, 0.5504, 0.5689], ["Sc", 0.8278, 0.4949, 0.7594], ["O", 0.2756, 0.0892, 0.6483], ["O", 0.1468, 0.2939, 0.8051], ["O", 0.2468, 0.6153, 0.7796], ["Al", 0.5895, 0.9905, 0.5499], ["O", 0.2547, 0.2733, 0.4809], ["O", 0.7929, 0.8488, 0.6438], ["Sc", 0.6039, 0.4302, 0.9215], ["O", 0.0172, 0.2917, 0.6942], ["Al", 0.4156, 0.8909, 0.9296], ["Sc", 0.0948, 0.1742, 0.6467], ["Sc", 0.1304, 0.3295, 0.7417], ["Sc", 0.8717, 0.3837, 0.9144], ["Sc", 0.6806, 0.9512, 0.8149], ["O", 0.6218, 0.6023, 0.9869], ["O", 0.8081, 0.2652, 0.4729], ["O", 0.7463, 0.9411, 0.5351], ["O", 0.9958, 0.853, 0.5319], ["Sc", 0.9601, 0.5303, 0.5298], ["O", 0.6875, 0.3534, 0.6301], ["O", 0.2238, 0.5264, 0.9569], ["O", 0.3855, 0.6343, 0.5584], ["O", 0.9792, 0.5213, 0.4702], ["O", 0.2089, 0.7697, 0.4781], ["O", 0.9068, 0.0078, 0.4675], ["Sc", 0.7435, 0.5132, 0.5896], ["O", 0.8284, 0.6581, 0.5543], ["O", 0.8057, 0.0998, 0.6754], ["Al", 0.6456, 0.8006, 0.6327], ["O", 0.3597, 0.9583, 0.7214], ["O", 0.1981, 0.6899, 0.7018], ["Sc", 0.0878, 0.6606, 0.7512], ["O", 0.0851, 0.0339, 0.7035], ["O", 0.3772, 0.3768, 0.9911], ["O", 0.1121, 0.1202, 0.4412], ["O", 0.0785, 0.3726, 0.5451], ["O", 0.3179, 0.4151, 0.55], ["O", 0.4432, 0.5087, 0.9034], ["O", 0.0017, 0.2675, 0.9484], ["O", 0.2874, 0.2049, 0.7235], ["O", 0.2009, 0.6024, 0.8777], ["Sc", 0.6308, 0.4918, 0.6868], ["O", 0.8753, 0.8708, 0.9813], ["Sc", 0.443, 0.059, 0.7689], ["Al", 0.9986, 0.9908, 0.7559], ["O", 0.6823, 0.7967, 0.8537], ["O", 0.0331, 0.0288, 0.6148], ["Sc", 0.3473, 0.3135, 0.6699], ["O", 0.2981, 0.9354, 0.9622], ["O", 0.6527, 0.5647, 0.7451], ["O", 0.904, 0.6583, 0.7215], ["O", 0.5787, 0.4333, 0.5636], ["O", 0.2399, 0.8748, 0.8339], ["O", 0.9581, 0.5297, 0.8829], ["Sc", 0.0794, 0.0129, 0.5572], ["Al", 0.8363, 0.8067, 0.5265], ["O", 0.4716, 0.4941, 0.4812], ["O", 0.9639, 0.2794, 0.6187], ["O", 0.676, 0.6358, 0.6429], ["Al", 0.2174, 0.2961, 0.5338], ["O", 0.7081, 0.0337, 0.9544], ["O", 0.9919, 0.7737, 0.8697], ["Sc", 0.3324, 0.5765, 0.7229], ["Sc", 0.9351, 0.9521, 0.6604], ["Sc", 0.546, 0.6817, 0.8816], ["O", 0.4538, 0.4511, 0.6913], ["O", 0.3978, 0.805, 0.8823], ["O", 0.2127, 0.4422, 0.7025]]}, "definitions": "The barrier for holes is the channel's valence edge less the insulator's, and that for electrons is the insulator's conduction edge less the channel's. By our own rule, the glass's valence edge passes over one filled level for every 20 anions, which in oxides usually puts it 0.2 to 0.7 eV under the highest, and with nitrogen can put it further. Its conduction edge passes over up to as many empty levels that are spread over fewer than ten atoms.", "run_times": ["r²SCAN and HSE06 on the channel's crystal in our DFT code (8 atoms): 26 s on 16 vCPUs (Intel Xeon).", "melt, quench and vibrations of the glass with PET-MAD, 6 runs (115 atoms): 2,468 to 2,528 s each on 4 vCPUs (AMD EPYC).", "r²SCAN relaxation of the glass in our DFT code, 6 runs (115 atoms): 87 to 407 s each on 16 vCPUs (AMD EPYC, Intel Xeon).", "levels of the glass in our DFT code, once with HSE06 and twice with dielectric-dependent PBE0, 6 runs (115 atoms): 326 to 812 s each on 16 vCPUs (AMD EPYC, Intel Xeon).", "melt and quench of the insulator on the channel with PET-MAD, 10 runs (229 atoms): 673 to 4,716 s each on 16 vCPUs (AMD EPYC, Intel Xeon).", "r²SCAN relaxation of the stack in our DFT code, 10 runs (229 atoms): 93 to 217 s each on 16 vCPUs (AMD EPYC)."]}